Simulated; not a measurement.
{"title": "H• breaking the last Ge–Si back bond of (*Si)GeH₃, from the Ge side, on Si₀.₅Ge₀.₅(100)-(2×1), with one H on each dimer atom (after 2 H₂), at site 3", "sort": "a radical's attack on the last back bond", "process": "chemical etching, by neutral molecules or atoms in a vacuum, with no ions, light or solvent", "equation": "(*Si)GeH₃ + H(g) → *Si• + GeH₄(g)", "notation": "A star marks an atom that is bound to the rest of the solid, a dot a dangling bond, and (g) one molecule or atom in the gas.", "surface": "Si₀.₅Ge₀.₅(100)-(2×1), with one H on each dimer atom. The surface had already been through (*Si)₂(*SiH)GeH + H₂(g) → (*Si)₂GeH₂ + *SiH₂. Then came (*Si)₂GeH₂ + H₂(g) → (*Si)GeH₃ + *SiH. Each earlier step gave the lowest such product that a search found, whatever its barrier.", "molecules": ["H, hydrogen atom"], "series": [{"series": "A radical breaks one of a surface atom's bonds (the etchant: H; the atom's end groups: H₃; the atom's bonds to the solid: 1; the atom that the radical attacks: the reacting one; the earlier steps: 2 × H₂; the kind of bond: one to the solid)", "what_changes": "the surface and its site", "here": "Si₀.₅Ge₀.₅(100)-(2×1), with one H on each dimer atom; site 3; (*Si)GeH₃; bond to *Si (a back bond)"}, {"series": "A radical breaks one of a surface atom's bonds (the etchant: H; the surface: Si₀.₅Ge₀.₅(100)-(2×1), with one H on each dimer atom; the site: 3; the atom's end groups at first: H; the atom that the radical attacks: the reacting one; the kind of bond: one to the solid; the earlier steps' gas: H₂)", "what_changes": "the number of earlier steps on that atom, and where an atom has unlike bonds the one that breaks", "here": "2, (*Si)GeH₃, bond to *Si (a back bond)"}], "method": {"slab": "The slab was cut from the bulk crystal, with 7 atomic layers and an H-capped back. The lowest 2 layers and their H are held. For this record DFT relaxed all but the 32 held atoms of the slab's 84 (Ge₂₈Si₂₈H₂₈), in a periodic cell of 11.07 by 11.07 Å at 90° (1.22 nm²) that is 25 Å high.", "dft": "Plane-wave PAW DFT in our DFT code, with a cutoff of 510 eV (around which the plane waves fade out), a 2×2 mesh of k-points shifted from Γ by 0.5 and 0.5 of a step, Gaussian smearing of 0.01 eV and a dipole correction. Each gas is one molecule in a box, at the same cutoff. Structures were converged on r²SCAN+rVV10's own forces, to 0.03 eV/Å unless a doubt says otherwise, by our optimiser, in which a learned potential only chooses the next point. Each energy is then a single point with a search for lower electronic states, magnetic ones included. The values in HSE06-D3(BJ), rev-vdW-DF2 and RPBE are such single points on r²SCAN+rVV10's structures, and not those methods' own minima or saddles. RPBE has no dispersion term, so can put a state that dispersion binds, as it does a large adsorbed molecule, far too high. VASP 6.6.1 repeated r²SCAN+rVV10's single points, with its own PAW datasets and a cutoff of 600 eV.", "search": "Paths were searched with the potential PET-MAD (PET-MAD-S 1.6, learned from r²SCAN without spin), with D3(BJ) added. From 1 choice of reacting atoms it relaxed 80 poses with the bonds half made, tried to climb from 4 of them to saddles, and drove the bonds from 10 other starts, and found 10 paths, repeats included. One of the lowest paths was then tried in DFT. A lower path, or another reaction altogether, may exist. Any barrier between the gas and the path's start wasn't searched for in DFT. Beside those counts, a second search from 24 new starts, with another learned potential, offered DFT one further path. Paths that begin after some other reaction were refused. The lowest product was also sought by a second search, from new starts.", "clusters": "A value “on a cluster” is the slab's in HSE06-D3(BJ), plus the named method's less HSE06-D3(BJ)'s on H13Ge3Si2, which is cut from each structure around the reacting atoms, with H on its 8 cut bonds. A gas is its own cluster. Those runs are our DFT code's, all-electron and scalar-relativistic, with the functionals in x2c-TZVPPall with added diffuse functions, and with no counterpoise correction. CCSD(T) is on restricted Hartree–Fock orbitals, with a frozen core and frozen natural orbitals, in x2c-TZVPPall, and MP2 adds the step to x2c-QZVPPall with diffuse functions, without extrapolating. Whatever the cluster leaves out, such as most of a molecule's binding by dispersion, stays the hybrid's.", "zero_point_terms": "They are harmonic, from the vibrations of 10 atoms at and around the reacting bonds, with all the others held.", "warnings": "The optimiser's points go through the program's interface for dynamics, which can warn of a trajectory's energy whenever the search jumps to an unrelated structure. A real change of electronic state at a given structure shows against its single point, and is then listed as a doubt."}, "known_errors": ["For five abstractions of H from silanes and germane by H or Br atoms in the gas, whose measured activation energies are 0.03 to 0.22 eV, r²SCAN+rVV10 and HSE06-D3(BJ) gave no barrier, and CCSD(T) on r²SCAN+rVV10's paths was 67% too low, so all missed our mark. The highest step of one atom's removal didn't predict the measured activation energies of eight whole etches of Si and SiO₂, and missed our mark. Three of those, all by halogens or their atoms, had a stage for which no path to a stable product was found, and the other five were off by 0.8 eV on average (about 80%).", "In a random 44 steps with a whole barrier, a harder search from another seed moved that by a mean 0.04 eV (3%), and lowered no highest saddle by over 0.05 eV, but in two it found only a barrier 0.3 or 0.5 eV (5 or 48%) higher. Of eight with a partial or stray path, it lowered one by 1.05 eV (75% of those barriers' mean). Of 11 with no barrier, it gave a saddle in one. ", "Energies are electronic ones, extrapolated to no smearing, with no zero-point, thermal or entropy terms and no spin–orbit coupling. They hold for this slab and coverage, and the slab's size wasn't varied for this case.", "A surface that earlier steps prepared may not be in its lowest form. ", "The earlier steps leave the group in a pit, where its neighbours' new atoms can press on it, and its leaving relieves that strain. "], "doubts": ["Semilocal DFT spreads an unpaired electron too widely, which usually lowers a radical's barriers, and can remove them.", "The alloy is one random arrangement, with each layer half Ge and every dimer Si–Ge, whereas Ge gathers at a real face."], "reacting_bonds": {"mechanism_searched": "The radical binds to the reacting Ge atom, and the bond parts. An attack on the bond's other atom is another step.", "site_and_mechanism": "directly", "bonds_to_form": ["Ge50–H85"], "bonds_to_break": ["Ge50–Si47"]}, "outcome": "No barrier was found along this path. DFT followed it downhill to the reacted state. It starts 0.04 eV below the reactants apart, with the gas's nearest atom 2.7 Å from one of the surface's. The step's largest rise is from the path's end to the products apart.", "values": [{"quantity": "barrier from the path's start to its end", "definition": "No saddle was found, in r²SCAN+rVV10. The other methods didn't test that.", "eV": {"r²SCAN+rVV10": 0.0}}, {"quantity": "largest rise", "definition": "Each method's own largest rise from one state to a later one, between the reactants and the products, among the states that it calculated. In r²SCAN+rVV10 it's from the path's end to the products apart.", "eV": {"r²SCAN+rVV10": 0.25, "CCSD(T) on a cluster": null, "HSE06-D3(BJ)": 0.37, "rev-vdW-DF2": 0.25, "RPBE": 0.0, "ωB97M-V on a cluster": null, "r²SCAN+rVV10 in VASP": 0.26}, "agreement": "The slab's 3 methods with dispersion span 0.12 eV, or 48% of r²SCAN+rVV10's value.", "zero_point_term_to_add_eV": {"r²SCAN+rVV10": -0.02}}, {"quantity": "reaction energy", "definition": "The energy of the products apart less that of the reactants apart. It's negative where the step releases energy. The surface after was relaxed from this path's end, and may not be in its lowest form.", "eV": {"r²SCAN+rVV10": -1.21, "CCSD(T) on a cluster": null, "HSE06-D3(BJ)": -0.98, "rev-vdW-DF2": -1.31, "RPBE": -1.76, "ωB97M-V on a cluster": null, "r²SCAN+rVV10 in VASP": -1.19}, "agreement": "The slab's 3 methods with dispersion agree on the sign, and span 0.33 eV, or 27% of r²SCAN+rVV10's value. RPBE, without dispersion, has the same sign as r²SCAN+rVV10.", "zero_point_term_to_add_eV": {"r²SCAN+rVV10": 0.15}}, {"quantity": "reaction energy before anything leaves", "definition": "The energy of the path's end less that of the reactants apart.", "eV": {"r²SCAN+rVV10": -1.46, "CCSD(T) on a cluster": -1.41, "HSE06-D3(BJ)": -1.35, "rev-vdW-DF2": -1.56, "RPBE": -1.59, "ωB97M-V on a cluster": -1.39, "r²SCAN+rVV10 in VASP": -1.44}, "agreement": "The slab's 3 methods with dispersion agree on the sign, and span 0.21 eV, or 14% of r²SCAN+rVV10's value. RPBE, without dispersion, has the same sign as r²SCAN+rVV10.", "zero_point_term_to_add_eV": {"r²SCAN+rVV10": 0.18}}, {"quantity": "desorption energy of what leaves", "definition": "The energy of the products apart less that of the path's end. It includes the surface's relaxation afterwards, and no barrier to it was searched for.", "eV": {"r²SCAN+rVV10": 0.25, "CCSD(T) on a cluster": null, "HSE06-D3(BJ)": 0.37, "rev-vdW-DF2": 0.25, "RPBE": -0.17, "ωB97M-V on a cluster": null, "r²SCAN+rVV10 in VASP": 0.26}, "agreement": "The slab's 3 methods with dispersion agree on the sign, and span 0.12 eV, or 48% of r²SCAN+rVV10's value. RPBE, without dispersion, has the opposite sign to r²SCAN+rVV10.", "zero_point_term_to_add_eV": {"r²SCAN+rVV10": -0.02}}], "notes": ["A separate search over sites and conformers found no product of this equation alone that lies more than 0.05 eV below this path's.", "CCSD(T) on a cluster gave no energy for the surface after the step. A closed shell or a doublet on the cluster can't stand for the slab's spin.", "ωB97M-V on a cluster gave no energy for the surface after the step. A closed shell or a doublet on the cluster can't stand for the slab's spin."], "states": {"about": "All of these are r²SCAN+rVV10's, unless a key names another method. An atom's number is its place in the cell, and a bonded neighbour is any atom within about 1.3 times the sum of the covalent radii, which at a saddle can be a mere contact. Energies count from the surface before the step, with any arriving gas far away. Stiff vibrations are the harmonic ones above 1300 cm⁻¹, of the atoms around the reacting bonds alone. Bader's charges are left out where their basins were doubtful, and on a slab with covalent bonds between like atoms, where their signs can mislead. Löwdin's are on another scale, and are too positive by the electrons that their orbitals miss, as their mean shows. Atoms' moments are Hirshfeld's. A slab's gap and edges are those of the whole thin slab at its k-points, surface states and underside included, so they aren't the material's own. Those points omit Γ, so they can overstate even the slab's gap, and serve only to compare states. Where a molecule has no bound empty level, its LUMO is a state of its box. The dipole is the whole cell's, and is positive where its positive end is on top.", "in_order": [{"state": "the surface before the step", "is": "a minimum", "lengths_Å": {"Ge50–Si47": 2.39}, "stiff_vibrations_per_cm": [2082, 2102, 2127, 2155], "bonded_neighbours_Å": {"Si47": "Si55 2.34, Ge50 2.39, Ge39 2.40, Ge38 2.42", "Ge50": "H83 1.53, H74 1.53, H81 1.54, Si47 2.39"}, "loewdin_charges_e": {"Si47": 0.07, "Ge50": 0.24, "mean of all atoms": 0.03}, "gap_eV": {"r²SCAN+rVV10": 1.79, "HSE06-D3(BJ)": 2.19}, "band_edges_from_the_vacuum_eV": {"r²SCAN+rVV10": {"highest_filled": -5.1, "lowest_empty": -3.31}, "HSE06-D3(BJ)": {"highest_filled": -5.31, "lowest_empty": -3.11}}, "dipole_e_Å": -0.01}, {"state": "the arriving gas", "is": "an atom of H", "bonded_neighbours_Å": {"H85": "none"}, "loewdin_charges_e": {"H85": 0.0, "mean of all atoms": 0.0}, "moments_muB": {"molecule": 1.0, "H85": 1.0}}, {"state": "the path's start", "is": "no minimum, but the point from which DFT's free relaxation began, as the potential's search placed it", "energy_eV": -0.04, "lengths_Å": {"Ge50–H85": 3.36, "Ge50–Si47": 2.39}}, {"state": "the path's end", "is": "a minimum", "energy_eV": -1.46, "lengths_Å": {"Ge50–H85": 1.52, "Ge50–Si47": 3.89}, "stiff_vibrations_per_cm": [2140, 2153, 2157, 2161, 2163], "bonded_neighbours_Å": {"Si47": "Si55 2.34, Ge38 2.37, Ge39 2.39", "Ge50": "H83 1.52, H74 1.52, H85 1.52, H81 1.52", "H85": "Ge50 1.52"}, "loewdin_charges_e": {"Si47": 0.05, "Ge50": 0.36, "H85": -0.03, "mean of all atoms": 0.03}, "moments_muB": {"cell": 1.0, "Si47": 0.53}, "gap_eV": {"r²SCAN+rVV10": 0.88, "HSE06-D3(BJ)": 1.2}, "dipole_e_Å": 0.02}, {"state": "the surface after the step", "is": "a minimum", "stiff_vibrations_per_cm": [2161], "bonded_neighbours_Å": {"Si47": "Si55 2.34, Ge38 2.37, Ge39 2.39"}, "loewdin_charges_e": {"Si47": 0.05, "mean of all atoms": 0.03}, "moments_muB": {"cell": 1.0, "Si47": 0.55}, "gap_eV": {"r²SCAN+rVV10": 0.9, "HSE06-D3(BJ)": 1.2}, "band_edges_from_the_vacuum_eV": {"r²SCAN+rVV10": {"highest_filled": -4.78, "lowest_empty": -3.89}, "HSE06-D3(BJ)": {"highest_filled": -4.97, "lowest_empty": -3.76}}, "dipole_e_Å": 0.0}, {"state": "the leaving gas", "is": "a molecule of GeH₄", "lengths_Å": {"Ge50–H85": 1.52}, "stiff_vibrations_per_cm": [2167, 2174, 2175, 2176], "bonded_neighbours_Å": {"Ge50": "H81 1.52, H83 1.52, H85 1.52, H74 1.52", "H85": "Ge50 1.52"}, "loewdin_charges_e": {"Ge50": 0.39, "H85": -0.04, "mean of all atoms": 0.04}, "homo_lumo_gap_eV": {"r²SCAN+rVV10": 8.47, "HSE06-D3(BJ)": 8.62}}]}, "structures": {"about": "Positions in Å of the reacting groups and the atoms that hold them, with the vacuum along +z. The minima and saddles are r²SCAN+rVV10's. The slab is periodic in its plane, so two bonded atoms may be printed a cell apart.", "the path's start": "Ge38 10.94 8.28 12.52; Ge39 8.37 11.12 12.60; Si47 9.77 9.78 14.01; Ge50 8.43 9.47 15.97; Si55 11.67 10.67 15.05; H74 6.94 9.30 15.68; H81 8.60 10.81 16.70; H83 8.90 8.35 16.89; H85 8.42 9.49 19.33", "the path's end": "Ge38 11.01 8.29 12.42; Ge39 8.34 11.08 12.62; Si47 9.80 9.68 13.90; Ge50 7.98 9.71 17.34; Si55 11.60 10.61 15.08; H74 6.86 8.81 16.83; H81 8.16 10.88 16.38; H83 9.28 8.92 17.43; H85 7.61 10.25 18.72"}, "run_times": ["search for the lowest product with the learned potential PET-MAD and D3(BJ), 3 runs (82 to 85 atoms): 85 to 225 s each on 16 vCPUs (AMD EPYC, Intel Xeon).", "r²SCAN+rVV10 relaxation in our DFT code, with the learned potential PET-MAD choosing the steps, 11 runs (80 to 85 atoms): 28 to 411 s each on 16 vCPUs (AMD EPYC, Intel Xeon).", "r²SCAN+rVV10 single point in our DFT code, with a search for lower electronic states, 13 runs (80 to 85 atoms): 54 to 288 s each on 16 vCPUs (AMD EPYC, Intel Xeon).", "r²SCAN+rVV10 relaxation of a molecule in our DFT code, with the learned potential PET-MAD choosing the steps, 4 runs (1 to 5 atoms): 10 to 36 s each on 8 vCPUs (AMD EPYC, Intel Xeon).", "r²SCAN+rVV10 single point of a molecule in our DFT code, with a search for lower electronic states, 4 runs (1 to 5 atoms): 17 to 39 s each on 8 vCPUs (AMD EPYC).", "relaxations with the learned potential PET-MAD and D3(BJ) (84 atoms): 151 s on 8 vCPUs (AMD EPYC).", "search for the step's paths with the learned potential PET-MAD and D3(BJ) (85 atoms): 285 s on 16 vCPUs (Intel Xeon).", "starts for a second search with the learned potential PET-MAD and D3(BJ) (85 atoms): 226 s on 8 vCPUs (AMD EPYC).", "searches for saddles and their ends with a learned potential, and not DFT (85 atoms): 10 s on one shared H100.", "single points on a second search's paths with the learned potential PET-MAD and D3(BJ) (85 atoms): 51 s on 4 vCPUs (Intel Xeon).", "r²SCAN+rVV10 search for saddles and their ends in our DFT code, with the learned potential PET-MAD choosing the steps (85 atoms): 1,414 s on 16 vCPUs (Intel Xeon).", "first guesses at the step's saddles with the learned potential PET-MAD and D3(BJ) (85 atoms): 150 s on 16 vCPUs (AMD EPYC).", "relaxations with a learned potential, and not DFT (80 atoms): 5 s on one shared H100.", "checks of the proposed structures with the learned potential PET-MAD and D3(BJ) (85 atoms): 36 s on 8 vCPUs (AMD EPYC).", "rev-vdW-DF2 single point of a molecule in our DFT code, with a search for lower electronic states, 2 runs (1 to 5 atoms): 11 to 13 s each on 8 vCPUs (AMD EPYC).", "RPBE single point of a molecule in our DFT code, with a search for lower electronic states, 2 runs (1 to 5 atoms): 7 to 8 s each on 8 vCPUs (AMD EPYC).", "HSE06-D3(BJ) single point of a molecule in our DFT code, with a search for lower electronic states, 2 runs (1 to 5 atoms): 8 to 16 s each on 8 vCPUs (AMD EPYC).", "rev-vdW-DF2 single point in our DFT code, with a search for lower electronic states (84 atoms): 52 s on 16 vCPUs (AMD EPYC).", "RPBE single point in our DFT code, with a search for lower electronic states (84 atoms): 72 s on 16 vCPUs (AMD EPYC).", "HSE06-D3(BJ) single point in our DFT code, with a search for lower electronic states (84 atoms): 15 s on one H200.", "rev-vdW-DF2 single points on 2 structures in our DFT code, with a search for lower electronic states (85 atoms): 222 s on 16 vCPUs (AMD EPYC).", "RPBE single points on 2 structures in our DFT code, with a search for lower electronic states (85 atoms): 180 s on 16 vCPUs (AMD EPYC).", "HSE06-D3(BJ) single points on 2 structures in our DFT code, with a search for lower electronic states (85 atoms): 32 s on one H200.", "r²SCAN+rVV10 force constants by finite differences in our DFT code, 3 runs (80 to 85 atoms): 648 to 1,284 s each on 16 vCPUs (AMD EPYC).", "r²SCAN+rVV10 force constants by finite differences in our DFT code, 2 runs (1 to 5 atoms): 29 to 58 s each on 8 vCPUs (AMD EPYC).", "single points of a molecule or a capped cluster in HSE06-D3(BJ), ωB97M-V, r²SCAN+rVV10, in a triple-zeta basis, in our DFT code, 4 runs (1 to 18 atoms): 4 to 21 s each on 8 vCPUs (AMD EPYC).", "CCSD(T) of a molecule or a capped cluster in a triple-zeta basis, with MP2 in a quadruple-zeta one, in our DFT code, 2 runs (17 to 18 atoms): 64 to 465 s each on 16 vCPUs (Intel Xeon).", "CCSD(T) of a molecule or a capped cluster in a triple-zeta basis, with MP2 in a quadruple-zeta one, in our DFT code, 2 runs (1 to 5 atoms): 3 to 8 s each on 8 vCPUs (AMD EPYC)."]}